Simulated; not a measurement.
{"formula": "CaIn2O4", "space_group": "Pnma", "property": "Seebeck coefficient against doping and temperature", "of": {"carriers": "holes"}, "method": {"name": "Boltzmann equation at a constant relaxation time, on r²SCAN's bands with spin–orbit coupling", "program": "The DFT code and BoltzTraP2 26.3.1", "known_error": "In our only tests with gaps over 1 eV in r²SCAN, on three oxides and TiCoSb, whose gaps reach 2.2 eV, it fell short of all 14 measured coefficients, typically by a third. Our checks add no k-points between the lines that a note describes, so a value can occasionally be off by several times what they show, above all where many bands cross near an edge, as in a supercell."}, "notes": ["Each mass is that of one parabolic band with as many holes and the same conductivity or Seebeck coefficient.", "The values without an axis are for grains of all orientations side by side.", "While one sign of carrier conducts, the coefficient depends on how the relaxation time changes with energy, and not on its length. The second set of values has scattering in proportion to the density of states, which in doped crystals missed measurements by more, nearly always falling short, and sometimes had the wrong sign.", "Doping only moves the Fermi level in the static crystal's bands, which is crude at 10²¹ per cm³. Phonon drag and polarons are left out, and whether the crystal can be so doped or so heated isn't calculated.", "The remaining notes are on the crystal's structure and ground state.", "The gap in r²SCAN is typically 20 to 30% too narrow, by our tests."], "caution": "Some of these results are doubtful; see the notes after them.", "structure": {"cell": {"a": 9.659, "b": 3.22, "c": 11.322}, "sites": [["Ca", "4c", 0.2446, 0.25, 0.1522], ["In", "4c", 0.0692, 0.25, 0.3867], ["In", "4c", 0.0837, 0.25, 0.8943], ["O", "4c", 0.0874, 0.25, 0.5747], ["O", "4c", 0.2935, 0.25, 0.8226], ["O", "4c", 0.3742, 0.25, 0.5267], ["O", "4c", 0.4738, 0.25, 0.2827]], "relaxed_in": "r²SCAN", "starting_structure": "a calculated one from the Open Quantum Materials Database"}, "values": {"net_doping_per_cm3": [1e+18, 1e+19, 1e+20, 1e+21], "seebeck_coefficient_microvolt_per_K": {"300 K": [787, 589, 391, 195], "600 K": [846, 648, 450, 252], "900 K": [878, 679, 481, 282]}, "seebeck_coefficient_with_scattering_by_density_of_states_microvolt_per_K": {"300 K": [766, 568, 370, 173], "600 K": [830, 632, 433, 236], "900 K": [865, 667, 468, 270]}, "seebeck_coefficient_by_axis_microvolt_per_K": {"a": {"300 K": [821, 622, 424, 232], "600 K": [899, 700, 502, 304], "900 K": [922, 724, 526, 326]}, "b": {"300 K": [797, 598, 400, 206], "600 K": [850, 652, 453, 254], "900 K": [877, 678, 480, 281]}, "c": {"300 K": [771, 572, 374, 174], "600 K": [813, 615, 416, 216], "900 K": [841, 643, 444, 245]}}, "conductivity_over_relaxation_time_1e18_per_ohm_m_s": {"300 K": [0.0063, 0.063, 0.63, 6.0], "600 K": [0.0049, 0.049, 0.49, 4.8], "900 K": [0.004, 0.04, 0.4, 3.9]}, "conductivity_over_relaxation_time_by_axis_1e18_per_ohm_m_s": {"a": {"300 K": [0.0031, 0.031, 0.31, 3.1], "600 K": [0.0034, 0.034, 0.35, 3.5], "900 K": [0.0035, 0.035, 0.35, 3.5]}, "b": {"300 K": [0.0064, 0.064, 0.64, 6.2], "600 K": [0.0053, 0.053, 0.53, 5.2], "900 K": [0.0043, 0.043, 0.43, 4.2]}, "c": {"300 K": [0.0096, 0.096, 0.95, 8.8], "600 K": [0.0061, 0.061, 0.61, 5.6], "900 K": [0.0042, 0.042, 0.42, 3.9]}}, "fermi_level_below_the_valence_band_top_eV": {"300 K": [-0.18, -0.12, -0.06, 0.0], "600 K": [-0.41, -0.29, -0.18, -0.05], "900 K": [-0.66, -0.48, -0.3, -0.12]}, "conductivity_mass_in_electron_masses": {"300 K": [4.4, 4.4, 4.5, 4.7], "600 K": [5.7, 5.7, 5.7, 5.9], "900 K": [7.0, 7.0, 7.1, 7.3]}, "seebeck_mass_in_electron_masses": {"300 K": [9.7, 9.7, 9.7, 9.2], "600 K": [7.7, 7.7, 7.7, 7.4], "900 K": [6.5, 6.5, 6.5, 6.4]}, "highest_power_factor_over_relaxation_time_1e10_W_per_m_K2_s": {"300 K": 23, "600 K": 30, "900 K": 31}, "doping_at_that_power_factor_per_cm3": {"300 K": 1e+21, "600 K": 1e+21, "900 K": 1e+21}, "seebeck_coefficient_at_that_power_factor_microvolt_per_K": {"300 K": 195, "600 K": 252, "900 K": 282}, "gap_of_these_bands_eV": 2.65}, "ground_state": {"method": "r²SCAN", "program": "dft", "energy_above_hull_meV_per_atom": 0, "magnetic_order": "none"}, "notes_on_the_results": {"notes": ["The bands have a gap of 2.65 eV, against a gap of 2.65 eV without spin–orbit coupling.", "Within 0.3 eV of their top, the valence bands have maxima at Γ (one valley), at a point near k = (0.5, 0.17, 0.5) (2 valleys, 0.02 eV lower), at a point near k = (0.5, 0.42, 0) (2 valleys, 0.07 eV lower), at the zone-boundary point k = (0.5, 0, 0) (one valley, 0.09 eV lower) and further off at other points. Here k is in the reciprocal axes of the conventional cell. Valleys with a barrier of under 15 meV between them count as one. Where two bands cross, the interpolation can make the crossing look like a valley.", "The sums count the calculated bands' states within 1.2 eV of the band edges, with BoltzTraP2's limit on the Fermi function's argument (fd._FD_XMAX) set to 60. For the second set, our script finds the mean squared velocity at each energy in bins of 0.005 meV, on up to eight randomly shifted k-meshes.", "BoltzTraP2 interpolated the bands from 828 k-points that symmetry leaves distinct, and misses further points near the edges by about 1 meV. The crystal's lattice planes lie up to 11.3 Å apart, so each k-point near a band edge was put on a line of 16 across the zone, at right angles to those planes. As a check, the sums were repeated with lines of half as many, and with a Fourier series that is smoother from one line to the next, each time with other random shifts. That changes the given tables of Seebeck coefficients and conductivities by 2% or less, with a coefficient's size taken as at least 86 μV/K and at most 500.", "The highest power factor is sought among the dopings of 10¹⁷ to 10²¹ per cm³ that give the coefficient the carriers' own sign, and leave the Fermi level within 0.5 eV of the gap. At 300, 600 and 900 K it is still rising at one of those limits."]}, "run_times": {"this_property": ["r²SCAN+SOC single point with band energies, 3 runs (28 atoms, 24 k-points): from 32 s (bands at 30 k-points) to 1.8 min (bands at 135 k-points) on 16 vCPUs (AMD EPYC), summing to 3.5 min.", "r²SCAN+SOC single point with band energies, 4 runs (28 atoms, 24 k-points): from 1.8 min (bands at 158 k-points) to 4.7 min (bands at 159 k-points) on 16 vCPUs (Intel Xeon), summing to 14 min.", "BoltzTraP2, band interpolation and Boltzmann transport, 3 runs (28 atoms, 24 bands): from 25 s (445 irreducible k-points) to 34 s (828 irreducible k-points) on 4 vCPUs (AMD EPYC), summing to 86 s.", "BoltzTraP2, band interpolation and search for valleys (28 atoms, 24 bands, 200 irreducible k-points): 3 s on 4 vCPUs (AMD EPYC).", "Together these used 4.8 vCPU-hours."]}}